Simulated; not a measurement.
{"formula": "AuAlSe2", "space_group": "I-42m", "property": "relaxed structure and formation energy", "method": {"name": "r²SCAN+rVV10", "program": "our DFT code"}, "notes": ["A learned potential took the relaxation's first steps, and DFT finished it. No distortion of lower symmetry was looked for, except any that an order of spins or orbitals brings, so the crystal may be unstable against one.", "The values with spin–orbit coupling rest on a further run, with no atom moved. All the others leave it out. In our tests on six compounds, our DFT code and VASP differed by 0.01 eV per atom on average in the coupling's effect on the formation energy.", "The hull is built from a list of measured and predicted phases of these elements, in the same method. Most of those were relaxed by a learned potential and then loosely by DFT, which in a few left the potential's cell as it was.", "In our tests the cohesive energies of 22 transition metals missed by 0.4 eV per atom on average, and a compound carries its elements' errors in proportion.", "The formation energy is relative to fcc Au, fcc Al and trigonal Se.", "The gap in r²SCAN+rVV10 is typically 20 to 30% too narrow, by our tests.", "With spin–orbit coupling a gap in r²SCAN+rVV10 is usually too narrow, so it needn't be nearer the real one than the gap without."], "structure": {"cell": {"a": 5.603, "c": 12.926}, "sites": [["Au", "4e", 0, 0, 0.1084], ["Al", "4d", 0, 0.5, 0.25], ["Se", "8i", 0.2007, 0.2007, 0.3612]], "relaxed_in": "r²SCAN+rVV10", "before_relaxation": {"source": "a calculated one from the Open Quantum Materials Database", "space_group": "I-42m", "cell": {"a": 5.654, "c": 13.543}, "sites": [["Au", "4e", 0, 0, 0.1081], ["Al", "4d", 0, 0.5, 0.25], ["Se", "8i", 0.2012, 0.2012, 0.3569]]}}, "values": {"formation_energy_eV_per_atom": -0.553, "energy_above_hull_meV_per_atom": 91, "cohesive_energy_eV_per_atom": 3.79, "band_gap_eV": 2.29, "gap_is_direct": false, "least_direct_gap_eV": 2.32, "density_g_per_cm3": 6.25, "volume_Å3_per_atom": 25.37, "magnetic_order": "none", "formation_energy_with_spin_orbit_eV_per_atom": -0.543, "band_gap_with_spin_orbit_eV": 2.04, "least_direct_gap_with_spin_orbit_eV": 2.06, "dimensions_of_bonding": 3, "is_polar": false, "nearest_neighbours_Å": {"Au–Se": 2.4, "Al–Se": 2.48}, "neighbours": {"Au": "2 Se at 2.40 Å (161° apart) and 1 Au at 2.80 Å", "Al": "4 Se at 2.48 Å [AlSe₄ tetrahedron]", "Se": "1 Au at 2.40 Å and 2 Al at 2.48 Å"}, "shortest_distances_of_other_pairs_Å": {"Au–Al": 3.35, "Al–Al": 3.96}, "lowest_mixture_of_other_formulas": [{"formula": "Al2Se3", "space_group": "Pnma", "share_of_atoms": 0.625, "formation_energy_eV_per_atom": -0.996, "structure_is_by_analogy": true}, {"formula": "AuSe", "space_group": "C2/m", "share_of_atoms": 0.25, "formation_energy_eV_per_atom": -0.088, "structure_is_from": "the Materials Project"}, {"formula": "Au", "share_of_atoms": 0.125}], "energy_above_that_mixture_meV_per_atom": 91}, "notes_on_the_results": {"notes": ["Through its 4 Se, Al shares corners with 4 Al (Al–Se–Al 106°). That count leaves out Au.", "Another structure of this formula, one built by analogy with a form of AuAlTe₂, in space group Ibam, lies 90 meV per atom below the crystal. That structure has a formation energy of −0.644 eV per atom and 24.0 Å³ per atom, and is listed with 8 atoms in its primitive cell. On its own mesh of k-points, that structure's gap is 1.7 eV in r²SCAN+rVV10.", "The Al₂Se₃ in the mixture lies 5 meV per atom below a measured form, which is in space group Cc (COD 2310488).", "No moments survive from a start with parallel spins.", "The band gap is indirect, from a point near k = (0.16, 0.01, 1) to the zone-boundary point k = (0, 0, 1). At their nearest, the two edges' k-points lie 0.18 Å⁻¹ apart. The least direct gap lies at a point near k = (0.09, 0.08, 1). Here k is in the reciprocal axes of the conventional cell."], "on_the_method": {"known_error": "On compounds with a large volume per atom in our tests, it missed measured formation enthalpies by 0.06 eV per atom and volumes by 1.7% on average. Its competing phases and elements may have used any of our builds. Put on one zero, their energies agreed within 0.13 meV per atom in nine of ten, but about one magnetic run in fifty ended in another state."}}, "run_times": {"relaxation_and_ground_state": ["The learned potential PET-MAD, first guess at the structure, which DFT may not use (8 atoms): 10 s on 4 vCPUs (AMD EPYC).", "Our DFT code, r²SCAN+rVV10 single point, 3 runs (8 atoms): from 9 s (32 k-points) to 14 s (75 k-points, spin-polarised) on 4 vCPUs (Intel Xeon), summing to 36 s.", "Our DFT code, r²SCAN+rVV10 relaxation (8 atoms, 75 k-points, 6 steps): 21 s on 4 vCPUs (Intel Xeon).", "Our DFT code, r²SCAN+rVV10 single point with band energies, 4 runs (8 atoms, 75 k-points): from 12 s (bands at 35 k-points) to 18 s (bands at 15 k-points) on 4 vCPUs (Intel Xeon), summing to 60 s.", "Our DFT code, r²SCAN+rVV10+SOC single point with band energies, 2 runs (8 atoms, 32 k-points): 12 s (bands at 11 k-points) and 18 s (with a search for the band edges over many further k-points) on 16 vCPUs (Intel Xeon).", "Together these used 16 vCPU-minutes."]}}